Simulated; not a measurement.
{"formula": "Li2TaO3", "space_group": "Fddd", "property": "lattice thermal conductivity", "of": {"temperature_K": 600}, "method": {"name": "the phonons' Boltzmann equation with three-phonon, four-phonon and isotope scattering, and wave-like tunnelling between branches, on forces from r²SCAN", "program": "The DFT code, phono3py 4.13 and FourPhonon 1.3, with our own scripts for the force constants", "known_error": "In our tests near 300 K, some in PBEsol, crystals that were too anharmonic for this method or had imaginary modes came out at 0.3 to 4 times the measured value."}, "notes": ["The crystal is taken as perfectly ordered, and any mixing of its elements on one kind of site, as in a solid solution, would usually lower the conductivity, and greatly if their masses differ widely.", "An element's sites are numbered in the order in which the structure lists them.", "Wavevectors q are in the reciprocal axes of the conventional cell.", "The values leave out spin–orbit coupling."], "caution": "Some of these results are doubtful; see the notes after them.", "values": {"conductivity_W_per_m_K": null}, "structure": {"origin_choice": 2, "cell": {"a": 6.141, "b": 8.515, "c": 17.503}, "sites": [["Li", "16g", 0.125, 0.125, 0.0472], ["Li", "16g", 0.125, 0.125, 0.3699], ["Ta", "16g", 0.125, 0.125, 0.5498], ["O", "16e", 0.3645, 0.125, 0.125], ["O", "32h", 0.1239, 0.3551, 0.7125]], "relaxed_in": "r²SCAN", "starting_structure": "a calculated one from the Alexandria database"}, "ground_state": {"method": "r²SCAN", "program": "dft", "energy_above_hull_meV_per_atom": 103, "magnetic_order": "none"}, "notes_on_the_results": {"notes": ["The conductivity isn't settled, since at 600 K the calculated widths of its phonons are on average 29.2% of their frequencies, counting none as over 100%, and we trust this perturbation theory only up to 8%. Without four-phonon scattering, whose calculated rates are unsure once they are so high, the mean width would be 9.7%. The fitted force constants give no imaginary phonon.", "The solution itself came to 1.24 W/(m K), as a mean over directions. That and the figures below may be far off, and count as no values. In our tests, crystals that were too anharmonic mostly came out at 0.4 to 0.9 times their measured conductivities, but CuI at 4 times. The force constants were fitted to the forces in 58 randomly displaced supercells, with Born charges found by perturbation theory with r²SCAN.", "By direction, the solution came to 0.95 W/(m K) along a, 1.43 along b and 1.34 along c.", "The heat capacity is 4.04 MJ/(m³ K). In displacements as large as classical thermal motion's, the cubic forces are 24% of the harmonic ones. The strongest bonds set that figure, which says little of a loosely held atom. Over all the modes, most of which carry little heat, the phonons' widths are on average 29.2% of their frequencies, and would be 9.7% without four-phonon scattering. Four-phonon collisions make 45% of the scattering of those that carry the heat.", "Half of the heat is carried by phonons below 60 cm⁻¹, and nine tenths below 580, in a spectrum that reaches 728. Half is carried by free paths of over 2.9 nm, in modes that hold 0.40% of the heat capacity. Half is carried by phonons that are faster than 3.1 km/s, and half by those that live longer than 0.85 ps. These medians follow whichever modes still carry the heat, so more scattering can raise them.", "By frequency, in steps of 100 cm⁻¹ from zero, the shares of the heat are 66, 5, 3, 4, 3, 10 and 7%, with 1% above 700. By branch, counted from the lowest at each wavevector, the first 6 carry 13, 30, 20, 3, 2 and 0%, and the other 66 together 32%.", "These are the 8 modes with the largest shares of the heat on this mesh of 300 wavevectors, each with its number of equivalent wavevectors, its frequency, speed and lifetime, and their joint share: branch 3 at q = (0, 0, 1/3), ×2, 39 cm⁻¹, 6.0 km/s, 6.6 ps, 8.2%; branch 2 at q = (0, 0, 1/3), ×2, 23 cm⁻¹, 3.5 km/s, 16 ps, 7.1%; branch 2 at q = (0, 1/5, 0), ×2, 30 cm⁻¹, 3.7 km/s, 6.5 ps, 4.2%; branch 2 at q = (0, 1/5, 1/3), ×4, 35 cm⁻¹, 3.5 km/s, 4.2 ps, 4.1%; branch 3 at q = (0, 1/5, 1/3), ×4, 57 cm⁻¹, 5.5 km/s, 1.4 ps, 3.3%; branch 2 at q = (1/5, 1/5, 1/3), ×8, 52 cm⁻¹, 3.4 km/s, 1.1 ps, 2.3%; branch 1 at q = (1/5, 0, 1/3), ×4, 43 cm⁻¹, 3.6 km/s, 1.6 ps, 2.2%; branch 2 at q = (1/5, 1/5, 2/3), ×8, 66 cm⁻¹, 3.2 km/s, 1.5 ps, 2.1%. The modes nearest Γ also stand for the longer waves that the mesh misses, so their shares, and those of the lowest frequencies, depend on the mesh. The four-phonon rates are sampled at random, so the lifetime and share of a mode that is scattered mostly that way can be far off.", "It would be 52% higher without four-phonon scattering, the same with one isotope of each element, and 1% higher by relaxation times. Tunnelling between modes gives 67% of it, or 0.83 W/(m K), which is left out of the shares of the heat above. Our own correction for the longest sound waves, which phono3py's mesh samples poorly, gives 4% of the conductivity. In grains of 100 nm, whose walls scatter every phonon, it is 1.20 W/(m K), or 97% as much. That includes 0.83 W/(m K) of tunnelling, which was calculated again with the walls' scattering added to the modes' widths. Of the heat in those grains, tunnelling aside, half is carried below 67 cm⁻¹ and nine tenths below 587, and the lowest three branches carry 60%. With tunnelling, the conductivity within such a grain is 0.94 W/(m K) along a, 1.41 along b and 1.26 along c. Tunnelling isn't calculated again for the mean values without four-phonon scattering and with one isotope of each element, but is held at 0.83 W/(m K).", "By the fitted force constants, the lowest optical mode at Γ is 89 cm⁻¹, with 74% of its kinetic energy on Ta and 19% on Li (11% on Li1); and the lowest mode of the waves that double the cell, at the zone-boundary point q = (0, 0, 1), is 49 cm⁻¹, moving the atoms mostly along a, with 74% of its kinetic energy on Ta and 19% on O (13% on O2). A mode can be low because its atoms are heavy, so these shares needn't show which atom is held most loosely.", "At 600 K its phonons are strongly damped. Heat then also shifts their frequencies, which is left out, and can change the value by a third or more. This cell is nearly made up of copies of a smaller one, whose branches it folds together, so tunnelling's share isn't settled. In our test, on structures that a learned potential relaxed and with its forces, practically pure MgO, Si and AlN in cells of 16 to 64 atoms got 11 to 25% less conductivity than in their own cells, and up to 22% of it counted as tunnelling, against under 1%.", "A separate calculation of its harmonic spectrum, by frozen waves, found no imaginary mode at its own wavevectors.", "The remaining notes are on the crystal's structure and ground state.", "At its size, the gap in r²SCAN is typically 20 to 40% too narrow, by our tests, and can be under half the real one."]}, "run_times": {"this_property": ["Drawing of randomly displaced supercells: 2 s on 4 vCPUs (Intel Xeon).", "r²SCAN single point, 62 runs: from 5 s (72 atoms, 2×2×2 k-mesh) to 36 s (120 atoms, 2×2×2 k-mesh) on 16 vCPUs, summing to 15 min.", "r²SCAN DFPT permittivity and Born charges with their ground state (24 atoms, 96 k-points, further k-points of its own for the field's response): 31 s on 16 vCPUs (Intel Xeon).", "phono3py and FourPhonon, phonon Boltzmann transport with three-phonon scattering and randomly sampled four-phonon processes, after a fit of force constants to given forces (24 atoms, 300 three-phonon q-points): 6.1 min on 16 vCPUs (AMD EPYC).", "Together these used 5.7 vCPU-hours."]}}